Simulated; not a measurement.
{"formula": "ScInS3", "space_group": "Cmc2_1", "property": "point defect", "of": {"defect": "In on Sc's site"}, "method": {"name": "DD-RSH-CAM supercell at one k-point, with the atoms held where r²SCAN+rVV10 left them after a search in PBEsol, and corrected for its size", "program": "VASP 6.6.1, with our DFT code for the band gap and the permittivities, and pydefect 0.10.1 for the correction"}, "notes": ["Charges from +2 to −2 were calculated, in a supercell of 50 atoms whose images lie 10.0 Å apart. There, at one mean-value k-point, away from Γ, VASP relaxed 17 defect structures with PBEsol, and then, with r²SCAN+rVV10, the best at each charge that the defect held. A relaxation stops, often at its first step in the second functional, once it is predicted to gain under 4 meV more in the first or 8 meV in the second, and that gain is counted. One that runs out of steps may have up to 50 meV left. The size correction (after Kumagai and Oba) uses a static permittivity of 7.9 to 15.0 by axis.", "VASP then ran DD-RSH-CAM on four of the defect's structures and on the perfect cell, with the atoms held. Those are the states that were stable in r²SCAN or might become so, and the hybrid hasn't tested any other charge. The valence-band top is the perfect cell's highest level, moved by r²SCAN's step from its k-point to the true top, and the gap of 3.2 eV is DD-RSH-CAM's by our DFT code. DD-RSH-CAM's share of exact exchange falls from 100% at short range to 16% at long range, which is the inverse of the crystal's electronic permittivity, and is half way between at 0.4 Å.", "An electron that might trap itself beside it wasn't sought. This In has no valence electron left to give once the defect's charge is 0, so at +2 the further holes are on the host's atoms. Only the nearest neighbours are listed, so longer bonds may be left out.", "The remaining notes are on the crystal's structure and ground state.", "The gap in r²SCAN+rVV10 is typically 20 to 30% too narrow, by our tests."], "structure": {"cell": {"a": 3.87, "b": 19.009, "c": 6.332}, "sites": [["Sc", "4a", 0, 0.1698, 0], ["In", "4a", 0, 0.3897, 0.0615], ["S", "4a", 0, 0.0602, 0.7466], ["S", "4a", 0, 0.2738, 0.2669], ["S", "4a", 0, 0.3924, 0.682]], "relaxed_in": "r²SCAN+rVV10", "starting_structure": "a calculated one from the Alexandria database"}, "values": {"host_band_gap_eV": 3.21, "stable_charges": null, "transition_levels": [{"charges": "+2/0", "above_valence_band_eV": null, "below_conduction_band_eV": null}]}, "ground_state": {"method": "r²SCAN+rVV10", "program": "our DFT code", "energy_above_hull_meV_per_atom": 52, "magnetic_order": "none"}, "notes_on_the_results": {"notes": ["A charge of −1 isn't counted, since its last carriers are probably the band's own, which only so small a cell holds near the defect.", "As the Fermi level rises through the gap, the defect's charge seems to go from +2 to 0, then −1. (+2/0) isn't settled: at a charge of +1, its electron might trap itself in so polar a crystal, and no distortion that would trap it was calculated. Whatever that state's energy, the charges +2 and 0 cross 0.06 eV above the valence-band top and 3.15 eV below the conduction-band bottom. The charge of 0 may not be stable at all, since the state at a charge of +1 may lie lower. (0/−1) isn't settled, and came out 3.10 eV above the valence-band top and 0.11 eV below the conduction-band bottom.", "Counting from the valence-band top, the study from r²SCAN+rVV10's energies, in HSE06's gap of 2.7 eV, has no level in the gap.", "At a charge of 0, it has 6 S at 2.57 to 2.72 Å, where Sc had 6 S at 2.54 to 2.66 Å. At a charge of −1, with one unpaired electron and 32% of the atoms' spin on one In, it has 6 S at 2.60 to 2.78 Å, where Sc had 6 S at 2.54 to 2.66 Å. At a charge of +2, it has 6 S at 2.50 to 2.71 Å, where Sc had 6 S at 2.54 to 2.66 Å, and lies 0.4 Å off the site, and one S atom has moved 1.0 Å off its site, and two S have formed a bond of 2.14 Å."], "on_the_method": {"known_error": "This sort of defect wasn't checked systematically, but donors' levels deeper than 0.1 eV were 0.4 eV from measured ones on average, and anion vacancies' 0.2 eV."}}, "run_times": {"this_property": ["Our DFT code, r²SCAN DFPT permittivity and Born charges with their ground state (10 atoms, 60 k-points, further k-points of its own for the field's response): 79 s on 4 vCPUs (Intel Xeon Platinum 8375C).", "Our DFT code, RPA@r²SCAN dielectric matrix at one q-point with its ground state (10 atoms, 6 k-points, 972 empty bands, 150 eV screening cutoff): 43 s on 16 vCPUs (AMD EPYC).", "Our DFT code, DD-RSH-CAM single point (10 atoms, 36 k-points): 42 s on 16 vCPUs (AMD EPYC).", "Our DFT code, DD-RSH-CAM's screened stand-in single point with band energies (10 atoms, 36 k-points, bands at 1 k-point): 52 s on 16 vCPUs (AMD EPYC).", "Our DFT code, r²SCAN single point, 2 runs (10 atoms): 6 s (36 k-points) and 12 s (200 k-points) on 4 vCPUs (AMD EPYC).", "Our DFT code, r²SCAN single point with band energies, 2 runs (10 atoms, 36 k-points): 6 s (bands at 14 k-points) and 23 s (bands at 62 k-points) on 4 vCPUs (AMD EPYC).", "Our DFT code, HSE06 single point with band energies (10 atoms, 36 k-points, bands at 1 k-point): 43 s on 16 vCPUs (AMD EPYC).", "Our DFT code, r²SCAN single point with band energies (10 atoms, 135 k-points, bands at 4 k-points): 14 s on 4 vCPUs (AMD EPYC).", "Our DFT code, r²SCAN DFPT Γ-point phonons, permittivity and Born charges with their ground state (10 atoms, 60 k-points, further k-points of its own for the field's response): 54 s on 16 vCPUs (AMD EPYC).", "pydefect, finite-size charge corrections, 21 runs: 2 to 5 s each on 4 vCPUs (AMD EPYC), summing to 55 s.", "Its runs, timed or not, include those on the perfect crystal, and the semilocal search for the defect's structures."]}}